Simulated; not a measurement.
{"formula": "Ba8RhPd2Ag", "space_group": "P2/m", "property": "electric field gradients and quadrupole couplings", "method": {"name": "r²SCAN", "program": "our DFT code", "known_error": "In our tests on 74 crystals, 83 quadrupole couplings of various elements lay typically 10% from the measured ones, and within 25% four times in five, though small ones can be far off."}, "notes": ["The gradients are for atoms at rest. Vzz is the tensor's principal value of largest size. A coupling is the size of eQVzz/h, for the isotope's tabulated quadrupole moment Q (Stone, IAEA, INDC(NDS)-0833, 2021). A site's number counts its element's sites in the structure's order.", "The gradient at Pd is what is left of large parts that cancel. In our repeats of gradients over 0.3 × 10²¹ V/m² that passed our other checks, our DFT code's and VASP's sizes differed by over a quarter at 3 of 36 sites of Pd and 12 of 55 of Pt."], "caution": "Some of these results are doubtful; see the notes after them.", "values": {"sites": {"Ba1": {"Vzz_1e21_V_per_m2": 5.05, "asymmetry": 0.84, "Vzz_axis": "at 81° to its shortest bond (to Rh)", "isotope": "137Ba", "quadrupole_coupling_size_MHz": 28.8, "highest_NQR_line_MHz": 16.0}, "Ba2": {"Vzz_1e21_V_per_m2": 4.39, "asymmetry": 0.06, "Vzz_axis": "at 88° to its shortest bond (to Pd)", "isotope": "137Ba", "quadrupole_coupling_size_MHz": 25.1, "highest_NQR_line_MHz": 12.5}, "Ba3": {"Vzz_1e21_V_per_m2": -4.52, "asymmetry": 0.77, "Vzz_axis": "at 30° to its shortest bond (to Rh)", "isotope": "137Ba", "quadrupole_coupling_size_MHz": 25.8, "highest_NQR_line_MHz": 14.1}, "Rh": {"Vzz_1e21_V_per_m2": -0.66, "asymmetry": 0.11}, "Pd": {"Vzz_1e21_V_per_m2": -2.09, "asymmetry": 0.94, "isotope": "105Pd", "quadrupole_coupling_size_MHz": 33.3, "highest_NQR_line_MHz": 8.9}, "Ag": {"Vzz_1e21_V_per_m2": 4.61, "asymmetry": 0.57}}}, "structure": {"cell": {"a": 7.577, "b": 9.398, "c": 7.65, "beta": 90.47}, "sites": [["Ba", "2m", 0.2722, 0, 0.694], ["Ba", "2n", 0.2936, 0.5, 0.6724], ["Ba", "4o", 0.2185, 0.232, 0.1848], ["Rh", "1a", 0, 0, 0], ["Pd", "2l", 0.5, 0.2442, 0.5], ["Ag", "1b", 0, 0.5, 0]], "relaxed_in": "r²SCAN", "starting_structure": "a calculated one from the Alexandria database"}, "ground_state": {"method": "r²SCAN", "program": "our DFT code", "energy_above_hull_meV_per_atom": 16, "magnetic_order": "none"}, "notes_on_the_results": {"notes": ["At Rh, Pd and Ag, a coarser mesh of k-points may change the gradient by up to a quarter, or by 0.04 × 10²¹ V/m² where it is small.", "Where the asymmetry is near 1, Vzz's sign and axis say little."]}, "run_times": {"this_property": ["Our DFT code, r²SCAN single point with electric field gradients, 2 runs (12 atoms): 19 s (160 k-points) and 36 s (360 k-points) on 16 vCPUs (AMD EPYC)."]}}